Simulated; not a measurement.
{"formula": "KTlBeBr4", "space_group": "P2_1/m", "property": "refractive index and optical absorption", "method": {"name": "r²SCAN with spin–orbit coupling, by independent particles, with the shift that would give HSE06's gap without the coupling, and without excitons, local fields or phonons", "program": "dft", "known_error": "In our tests it missed 15 measured gaps of compounds of Tl, Pb or Bi by 0.4 eV on average, mostly too low, and eight refractive indices were 4% too high."}, "notes": ["Each transition is smeared by 0.1 eV, which limits how well an onset is placed.", "In our tests on five halides of Tl or Pb, HSE06's gap with the coupling was 0.4 to 1.0 eV narrower than the measured one.", "The remaining notes are on the crystal's structure and ground state.", "Without spin–orbit coupling, the gap in r²SCAN+rVV10 of a halide of Tl or Pb is typically about 10% too narrow.", "With spin–orbit coupling a gap in r²SCAN+rVV10 is usually too narrow, so it needn't be nearer the real one than the gap without."], "values": {"refractive_index_at_long_wavelengths": 1.9, "electronic_permittivity": 3.62, "refractive_index_at_589_nm": 1.96, "refractive_index_at_589_nm_by_polarisation": {"nearly perpendicular to the bc plane": 1.93, "along b": 1.96, "at 5° from c": 1.97}, "birefringence_at_long_wavelengths": 0.036, "birefringence_at_589_nm": 0.042, "abbe_number": 24, "onset_of_direct_absorption_at_1_per_μm_eV": 4.68, "onset_above_band_gap_eV": 0.05, "onset_of_direct_absorption_at_10_per_μm_eV": 4.75, "direct_absorption_at_589_nm_per_μm": 0, "efficiency_of_an_ideal_solar_cell_0.5_μm_thick_by_direct_absorption_percent": 0.0}, "structure": {"cell": {"a": 6.687, "b": 7.083, "c": 9.287, "beta": 109.74}, "sites": [["K", "2e", 0.1984, 0.25, 0.0312], ["Tl", "2e", 0.3135, 0.25, 0.5916], ["Be", "2e", 0.8157, 0.25, 0.2218], ["Br", "2e", 0.5911, 0.25, 0.3451], ["Br", "2e", 0.6572, 0.25, 0.9702], ["Br", "4f", -0.0221, 0.5026, 0.716]], "relaxed_in": "r²SCAN+rVV10", "starting_structure": "a calculated one from the Alexandria database"}, "ground_state": {"method": "r²SCAN+rVV10", "program": "dft", "energy_above_hull_meV_per_atom": 0, "magnetic_order": "none"}, "notes_on_the_results": {"notes": ["Every transition is moved up by 0.45 eV, which without the coupling would make the least direct gap 5.29 eV, as in HSE06. The coupling narrows r²SCAN's least direct gap by 0.61 eV, to 4.23 eV, which the shift makes 4.68 eV. It narrows r²SCAN's band gap by 0.53 eV, and the same change turns the 5.16 eV in HSE06 into 4.63 eV.", "Up to 12 eV, the mean ε₂, smoothed by 0.1 eV, has peaks of 3.2 at 5.2 eV, 4.2 at 6.4 eV and 4.9 at 8.9 eV.", "Without the coupling, by the same functional and shift, absorption would reach 1 per μm at 5.29 eV, which is 0.13 eV above its band gap of 5.16 eV; the index at 589 nm would be 1.94; the Abbe number would be 26.5; a film's efficiency would be 0.0%."]}, "run_times": {"this_property": ["r²SCAN single point, 2 runs (14 atoms): 15 s (24 k-points) and 24 s (96 k-points) on 4 vCPUs (Intel Xeon).", "r²SCAN single point with band energies, 3 runs (14 atoms, 24 k-points): from 7 s (bands at 45 k-points) to 9 s (bands at 34 k-points) on 16 vCPUs, summing to 24 s.", "HSE06 single point with band energies (14 atoms, 18 k-points, bands at 9 k-points): 20 s on 16 vCPUs (Intel Xeon).", "r²SCAN+SOC single point with band energies (14 atoms, 24 k-points, with a search for the band edges over many further k-points): 17 s on 16 vCPUs (Intel Xeon).", "r²SCAN+SOC single point with independent-particle optics (14 atoms, 72 k-points, 576-point k-mesh for the optics, 250 bands): 11 min on 16 vCPUs (Intel Xeon).", "r²SCAN single point with independent-particle optics (14 atoms, 72 k-points, 576-point k-mesh for the optics, 125 bands): 69 s on 16 vCPUs (Intel Xeon).", "r²SCAN single point with independent-particle optics (14 atoms, 54 k-points, 125 bands, k·p interpolation between the k-points): 90 s on 4 vCPUs (Intel Xeon).", "Together these used 3.6 vCPU-hours."]}}